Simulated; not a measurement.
{"material": "amorphous Ga₀.₈Sn₀.₂O₁.₆ on GaN", "family": "amorphous insulators on GaN and silicon carbide", "design": {"channel": "GaN", "host": "Ga", "guest": "Sn", "share": 0.2, "nitrogen": 0}, "what": "one periodic stack of amorphous Ga₀.₈Sn₀.₂O₁.₆ and GaN(0001), with two interfaces", "formula": "Ga160Sn10H18N120O89", "method": "Quenched from the melt with the learned potential PET-MAD, and partly relaxed in r²SCAN with the channel's inner planes held. The barriers use this stack's line-up, HSE06 edges for the channel, and dielectric-dependent PBE0 edges for the vibrating glass. The channel is two mirrored halves, whose backs are capped with hydrogen and face each other across a gap.", "check_against_measurements": {"summary": "Barriers for holes were compared with 18 photoemission values from three groups, mostly of simple oxides on GaN. A change of insulator within one group's values was 0.63 eV off, against 1.03 eV for predicting no change, but among the metal oxides alone it was hardly better than predicting no change. Barriers for electrons failed the same check (1.6 eV off, no better than no change), and oxynitrides, the interface's own dipole and the other properties are unchecked.", "properties": {"barrier for holes": {"bar": "missed, with an error in a change of 0.63 eV, where 0.5 was allowed and predicting no change gives 1.03", "least_change_taken_as_resolved": "0.65 eV"}}, "failed": {"barrier for electrons": "an error in a change of 1.63 eV, against a bar of 0.50 and 1.60 for predicting no change"}}, "known_limit": "Against 12 measured cases on GaN and SiC, ten of this method's conduction edges were within about 0.8 eV, as often high as low. MgO's was about 3 eV too low, and that of an oxide of Al and Ti 1.5 eV too high. So a change in the barrier for electrons between insulators was no better than predicting none.", "caveats": ["By our own rule, a cell is partly crystallised if its cations' strongest Bragg peak is over half a perfect crystal's. Glassy ones have 0.15 to 0.4 of it, and some lie between.", "The hybrid's gaps of these glasses can miss those of real films by about 2 eV either way. Silica's is 9.9 eV against a measured 8.9 (Afanas'ev and Stesmans, 2000), and MgO's barriers on GaN are 2.3 eV for holes and 0.1 for electrons, against a measured 1.2 and 2.8 (Supardan and colleagues, 2019)."], "against_photoemission": "This very pair wasn't compared. In the check's Ga₂O₃ on GaN, the insulator's conduction edge over the channel's valence edge is 0.38 eV below one group's measured value, and the barrier for holes is within 0.1 eV of one group's measured value. This design may miss by another amount.", "quench_ps": 14.1, "partly_crystallised": false, "strongest_bragg_peak_of_the_cations": 0.337, "barriers_ev": {"electrons": -0.275, "holes": 1.274}, "r2scan_gap_at_one_k_point_ev": 1.996, "largest_force_left_ev_angstrom": 0.086, "structure_from_learned_potential": {"lattice_angstrom": [[9.567, 5.524, 0.0], [-9.567, 5.524, 0.0], [0.0, 0.0, 47.683]], "sites_fractional": [["Ga", 0.9987, 0.5019, 0.5887], ["Ga", 0.1661, 0.8337, 0.5872], ["Ga", 0.9995, 0.9998, 0.587], ["Ga", 0.1675, 0.3318, 0.5871], ["Ga", 0.3302, 0.6647, 0.5865], ["Ga", 0.3324, 0.1628, 0.5879], ["Ga", 0.5011, 0.5021, 0.5885], ["Ga", 0.6665, 0.8318, 0.5902], ["Ga", 0.503, 0.9979, 0.5874], ["Ga", 0.6698, 0.3292, 0.5881], ["Ga", 0.8346, 0.6695, 0.5885], ["Ga", 0.8313, 0.1636, 0.5893], ["N", 0.1646, 0.6663, 0.5741], ["N", 0.3358, 0.9982, 0.5745], ["N", 0.1672, 0.1653, 0.574], ["N", 0.3342, 0.499, 0.5743], ["N", 0.5007, 0.83, 0.575], ["N", 0.5017, 0.3333, 0.5765], ["N", 0.6674, 0.6673, 0.5752], ["N", 0.8311, 0.9972, 0.5748], ["N", 0.667, 0.1631, 0.5737], ["N", 0.832, 0.5017, 0.575], ["N", 0.9997, 0.8331, 0.5742], ["N", 0.9988, 0.3332, 0.5761], ["Ga", 0.1661, 0.6666, 0.5336], ["Ga", 0.3339, 0.9998, 0.5338], ["Ga", 0.1667, 0.1664, 0.5336], ["Ga", 0.3337, 0.4998, 0.5337], ["Ga", 0.5009, 0.8332, 0.5341], ["Ga", 0.5007, 0.3336, 0.5346], ["Ga", 0.6669, 0.6673, 0.5343], ["Ga", 0.8324, 0.9994, 0.5343], ["Ga", 0.667, 0.1662, 0.5337], ["Ga", 0.8334, 0.5007, 0.5342], ["Ga", 0.9998, 0.8332, 0.5337], ["Ga", 0.9992, 0.3331, 0.5346], ["N", 0.0, 0.5, 0.5205], ["N", 0.1667, 0.8333, 0.5205], ["N", 0.0, 0.0, 0.5205], ["N", 0.1667, 0.3333, 0.5205], ["N", 0.3333, 0.6667, 0.5205], ["N", 0.3333, 0.1667, 0.5205], ["N", 0.5, 0.5, 0.5205], ["N", 0.6667, 0.8333, 0.5205], ["N", 0.5, 0.0, 0.5205], ["N", 0.6667, 0.3333, 0.5205], ["N", 0.8333, 0.6667, 0.5205], ["N", 0.8333, 0.1667, 0.5205], ["Ga", 0.0, 0.5, 0.4795], ["Ga", 0.1667, 0.8333, 0.4795], ["Ga", 0.0, 0.0, 0.4795], ["Ga", 0.1667, 0.3333, 0.4795], ["Ga", 0.3333, 0.6667, 0.4795], ["Ga", 0.3333, 0.1667, 0.4795], ["Ga", 0.5, 0.5, 0.4795], ["Ga", 0.6667, 0.8333, 0.4795], ["Ga", 0.5, 0.0, 0.4795], ["Ga", 0.6667, 0.3333, 0.4795], ["Ga", 0.8333, 0.6667, 0.4795], ["Ga", 0.8333, 0.1667, 0.4795], ["N", 0.1667, 0.6667, 0.4661], ["N", 0.3333, 1.0, 0.4661], ["N", 0.1667, 0.1667, 0.4661], ["N", 0.3333, 0.5, 0.4661], ["N", 0.5, 0.8333, 0.4661], ["N", 0.5, 0.3333, 0.4661], ["N", 0.6667, 0.6667, 0.4661], ["N", 0.8333, 1.0, 0.4661], ["N", 0.6667, 0.1667, 0.4661], ["N", 0.8333, 0.5, 0.4661], ["N", 0.0, 0.8333, 0.4661], ["N", 1.0, 0.3333, 0.4661], ["Ga", 0.1667, 0.6667, 0.425], ["Ga", 0.3333, 1.0, 0.425], ["Ga", 0.1667, 0.1667, 0.425], ["Ga", 0.3333, 0.5, 0.425], ["Ga", 0.5, 0.8333, 0.425], ["Ga", 0.5, 0.3333, 0.425], ["Ga", 0.6667, 0.6667, 0.425], ["Ga", 0.8333, 1.0, 0.425], ["Ga", 0.6667, 0.1667, 0.425], ["Ga", 0.8333, 0.5, 0.425], ["Ga", 0.0, 0.8333, 0.425], ["Ga", 1.0, 0.3333, 0.425], ["N", 0.0, 0.5, 0.4116], ["N", 0.1667, 0.8333, 0.4116], ["N", 0.0, 0.0, 0.4116], ["N", 0.1667, 0.3333, 0.4116], ["N", 0.3333, 0.6667, 0.4116], ["N", 0.3333, 0.1667, 0.4116], ["N", 0.5, 0.5, 0.4116], ["N", 0.6667, 0.8333, 0.4116], ["N", 0.5, 0.0, 0.4116], ["N", 0.6667, 0.3333, 0.4116], ["N", 0.8333, 0.6667, 0.4116], ["N", 0.8333, 0.1667, 0.4116], ["Ga", 0.0, 0.5, 0.3705], ["Ga", 0.1667, 0.8333, 0.3705], ["Ga", 0.0, 0.0, 0.3705], ["Ga", 0.1667, 0.3333, 0.3705], ["Ga", 0.3333, 0.6667, 0.3705], ["Ga", 0.3333, 0.1667, 0.3705], ["Ga", 0.5, 0.5, 0.3705], ["Ga", 0.6667, 0.8333, 0.3705], ["Ga", 0.5, 0.0, 0.3705], ["Ga", 0.6667, 0.3333, 0.3705], ["Ga", 0.8333, 0.6667, 0.3705], ["Ga", 0.8333, 0.1667, 0.3705], ["N", 0.1667, 0.6667, 0.3571], ["N", 0.3333, 1.0, 0.3571], ["N", 0.1667, 0.1667, 0.3571], ["N", 0.3333, 0.5, 0.3571], ["N", 0.5, 0.8333, 0.3571], ["N", 0.5, 0.3333, 0.3571], ["N", 0.6667, 0.6667, 0.3571], ["N", 0.8333, 1.0, 0.3571], ["N", 0.6667, 0.1667, 0.3571], ["N", 0.8333, 0.5, 0.3571], ["N", 0.0, 0.8333, 0.3571], ["N", 1.0, 0.3333, 0.3571], ["H", 0.3333, 1.0, 0.3357], ["H", 0.1667, 0.1667, 0.3357], ["H", 0.3333, 0.5, 0.3357], ["H", 0.5, 0.8333, 0.3357], ["H", 0.6667, 0.6667, 0.3357], ["H", 0.6667, 0.1667, 0.3357], ["H", 0.8333, 0.5, 0.3357], ["H", 0.0, 0.8333, 0.3357], ["H", 1.0, 0.3333, 0.3357], ["Ga", 0.0019, 0.4966, 0.0008], ["Ga", 0.1631, 0.8281, 0.9991], ["Ga", 0.0024, 0.9985, 0.0004], ["Ga", 0.1682, 0.3303, 0.0], ["Ga", 0.3326, 0.6644, 0.9991], ["Ga", 0.3355, 0.1662, 0.0012], ["Ga", 0.5017, 0.502, 0.9992], ["Ga", 0.6678, 0.8327, 0.0007], ["Ga", 0.4996, 0.9959, 0.0009], ["Ga", 0.6702, 0.3366, 0.9996], ["Ga", 0.8317, 0.665, 0.9993], ["Ga", 0.8353, 0.1631, 0.9993], ["N", 0.1669, 0.6647, 0.0136], ["N", 0.3312, 0.9957, 0.0131], ["N", 0.1687, 0.1643, 0.0139], ["N", 0.3321, 0.4989, 0.0132], ["N", 0.4996, 0.8303, 0.0136], ["N", 0.5022, 0.334, 0.0134], ["N", 0.6688, 0.6676, 0.014], ["N", 0.8355, 0.9985, 0.0136], ["N", 0.6683, 0.1665, 0.0126], ["N", 0.8357, 0.5003, 0.013], ["N", 0.9986, 0.8305, 0.0134], ["N", 0.0001, 0.3294, 0.0138], ["Ga", 0.1671, 0.6667, 0.0542], ["Ga", 0.3325, 0.9989, 0.0542], ["Ga", 0.1668, 0.1664, 0.0546], ["Ga", 0.3332, 0.5, 0.054], ["Ga", 0.4997, 0.8324, 0.0544], ["Ga", 0.5007, 0.3341, 0.0542], ["Ga", 0.6672, 0.6668, 0.0544], ["Ga", 0.8337, 1.0, 0.0543], ["Ga", 0.6674, 0.1671, 0.0539], ["Ga", 0.8337, 0.5003, 0.0541], ["Ga", 0.9996, 0.8327, 0.0541], ["Ga", 0.0001, 0.3327, 0.0543], ["N", 0.0, 0.5, 0.0679], ["N", 0.1667, 0.8333, 0.0679], ["N", 0.0, 0.0, 0.0679], ["N", 0.1667, 0.3333, 0.0679], ["N", 0.3333, 0.6667, 0.0679], ["N", 0.3333, 0.1667, 0.0679], ["N", 0.5, 0.5, 0.0679], ["N", 0.6667, 0.8333, 0.0679], ["N", 0.5, 0.0, 0.0679], ["N", 0.6667, 0.3333, 0.0679], ["N", 0.8333, 0.6667, 0.0679], ["N", 0.8333, 0.1667, 0.0679], ["Ga", 0.0, 0.5, 0.1089], ["Ga", 0.1667, 0.8333, 0.1089], ["Ga", 0.0, 0.0, 0.1089], ["Ga", 0.1667, 0.3333, 0.1089], ["Ga", 0.3333, 0.6667, 0.1089], ["Ga", 0.3333, 0.1667, 0.1089], ["Ga", 0.5, 0.5, 0.1089], ["Ga", 0.6667, 0.8333, 0.1089], ["Ga", 0.5, 0.0, 0.1089], ["Ga", 0.6667, 0.3333, 0.1089], ["Ga", 0.8333, 0.6667, 0.1089], ["Ga", 0.8333, 0.1667, 0.1089], ["N", 0.1667, 0.6667, 0.1224], ["N", 0.3333, 1.0, 0.1224], ["N", 0.1667, 0.1667, 0.1224], ["N", 0.3333, 0.5, 0.1224], ["N", 0.5, 0.8333, 0.1224], ["N", 0.5, 0.3333, 0.1224], ["N", 0.6667, 0.6667, 0.1224], ["N", 0.8333, 1.0, 0.1224], ["N", 0.6667, 0.1667, 0.1224], ["N", 0.8333, 0.5, 0.1224], ["N", 0.0, 0.8333, 0.1224], ["N", 1.0, 0.3333, 0.1224], ["Ga", 0.1667, 0.6667, 0.1634], ["Ga", 0.3333, 1.0, 0.1634], ["Ga", 0.1667, 0.1667, 0.1634], ["Ga", 0.3333, 0.5, 0.1634], ["Ga", 0.5, 0.8333, 0.1634], ["Ga", 0.5, 0.3333, 0.1634], ["Ga", 0.6667, 0.6667, 0.1634], ["Ga", 0.8333, 1.0, 0.1634], ["Ga", 0.6667, 0.1667, 0.1634], ["Ga", 0.8333, 0.5, 0.1634], ["Ga", 0.0, 0.8333, 0.1634], ["Ga", 1.0, 0.3333, 0.1634], ["N", 0.0, 0.5, 0.1768], ["N", 0.1667, 0.8333, 0.1768], ["N", 0.0, 0.0, 0.1768], ["N", 0.1667, 0.3333, 0.1768], ["N", 0.3333, 0.6667, 0.1768], ["N", 0.3333, 0.1667, 0.1768], ["N", 0.5, 0.5, 0.1768], ["N", 0.6667, 0.8333, 0.1768], ["N", 0.5, 0.0, 0.1768], ["N", 0.6667, 0.3333, 0.1768], ["N", 0.8333, 0.6667, 0.1768], ["N", 0.8333, 0.1667, 0.1768], ["Ga", 0.0, 0.5, 0.2179], ["Ga", 0.1667, 0.8333, 0.2179], ["Ga", 0.0, 0.0, 0.2179], ["Ga", 0.1667, 0.3333, 0.2179], ["Ga", 0.3333, 0.6667, 0.2179], ["Ga", 0.3333, 0.1667, 0.2179], ["Ga", 0.5, 0.5, 0.2179], ["Ga", 0.6667, 0.8333, 0.2179], ["Ga", 0.5, 0.0, 0.2179], ["Ga", 0.6667, 0.3333, 0.2179], ["Ga", 0.8333, 0.6667, 0.2179], ["Ga", 0.8333, 0.1667, 0.2179], ["N", 0.1667, 0.6667, 0.2313], ["N", 0.3333, 1.0, 0.2313], ["N", 0.1667, 0.1667, 0.2313], ["N", 0.3333, 0.5, 0.2313], ["N", 0.5, 0.8333, 0.2313], ["N", 0.5, 0.3333, 0.2313], ["N", 0.6667, 0.6667, 0.2313], ["N", 0.8333, 1.0, 0.2313], ["N", 0.6667, 0.1667, 0.2313], ["N", 0.8333, 0.5, 0.2313], ["N", 0.0, 0.8333, 0.2313], ["N", 1.0, 0.3333, 0.2313], ["H", 0.3333, 1.0, 0.2527], ["H", 0.1667, 0.1667, 0.2527], ["H", 0.3333, 0.5, 0.2527], ["H", 0.5, 0.8333, 0.2527], ["H", 0.6667, 0.6667, 0.2527], ["H", 0.6667, 0.1667, 0.2527], ["H", 0.8333, 0.5, 0.2527], ["H", 0.0, 0.8333, 0.2527], ["H", 1.0, 0.3333, 0.2527], ["Sn", 0.6557, 0.6672, 0.9377], ["Ga", 0.5196, 0.7181, 0.7049], ["O", 0.1676, 0.9822, 0.9169], ["Sn", 0.7595, 0.6843, 0.7206], ["O", 0.3473, 0.335, 0.6683], ["O", 0.6005, 0.1805, 0.8153], ["Ga", 0.0731, 0.2081, 0.7382], ["Ga", 0.3394, 0.8582, 0.7347], ["O", 0.7956, 0.802, 0.7999], ["O", 0.3272, 0.6959, 0.9608], ["O", 0.0158, 0.1743, 0.9175], ["O", 0.6753, 0.0006, 0.6722], ["O", 0.1592, 0.005, 0.6686], ["Sn", 0.163, 0.3509, 0.8891], ["Ga", 0.2488, 0.0127, 0.8348], ["O", 0.8184, 0.6584, 0.9602], ["Ga", 0.8393, 0.4582, 0.6489], ["Sn", 0.149, 0.6489, 0.9366], ["O", 0.6638, 0.335, 0.9602], ["O", 0.3568, 0.7868, 0.7686], ["O", 0.5065, 0.1552, 0.6657], ["Ga", 0.9896, 0.8149, 0.9377], ["Ga", 0.6783, 0.1578, 0.6494], ["O", 0.156, 0.8341, 0.6259], ["O", 0.1231, 0.7921, 0.9613], ["O", 0.29, 0.993, 0.7416], ["O", 0.2982, 0.2964, 0.9096], ["O", 0.6791, 0.0041, 0.9176], ["O", 0.8613, 0.1569, 0.961], ["O", 0.5329, 0.881, 0.8276], ["O", 0.518, 0.3075, 0.7141], ["O", 0.0956, 0.5834, 0.807], ["O", 0.5081, 0.5378, 0.6274], ["O", 0.9983, 0.9999, 0.6258], ["Ga", 0.5096, 0.1693, 0.9486], ["O", 0.3668, 0.0095, 0.863], ["Ga", 0.511, 0.3217, 0.6747], ["O", 0.1618, 0.5011, 0.6679], ["O", 0.2083, 0.5042, 0.7676], ["O", 0.277, 0.2781, 0.7557], ["Ga", 0.2097, 0.2126, 0.7908], ["O", 0.6263, 0.6312, 0.6884], ["Ga", 0.0135, 0.6719, 0.7074], ["O", 0.0023, 0.535, 0.6268], ["Sn", 0.7029, 0.017, 0.7244], ["O", 0.5082, 0.446, 0.8065], ["O", 0.8986, 0.3015, 0.8103], ["Sn", 0.1778, 0.1533, 0.9387], ["Ga", 0.3775, 0.199, 0.7406], ["O", 0.842, 0.843, 0.9224], ["O", 0.8265, 0.5364, 0.7127], ["O", 0.0844, 0.3525, 0.7147], ["O", 0.4491, 0.6885, 0.6696], ["O", 0.6691, 0.8503, 0.9616], ["Ga", 0.9567, 0.9442, 0.8159], ["O", 0.0628, 0.7576, 0.774], ["O", 0.0076, 0.244, 0.7704], ["Ga", 0.5205, 0.0318, 0.8388], ["Ga", 0.5339, 0.2903, 0.8057], ["Ga", 0.0131, 0.3226, 0.6776], ["O", 0.8184, 0.3261, 0.9158], ["O", 0.488, 0.3363, 0.8591], ["Ga", 0.8612, 0.1888, 0.8422], ["O", 0.1566, 0.3037, 0.9619], ["O", 0.3475, 0.4637, 0.8687], ["Ga", 0.0917, 0.406, 0.799], ["Ga", 0.007, 0.843, 0.6469], ["O", 0.969, 0.6389, 0.9199], ["Ga", 0.3319, 0.0074, 0.6509], ["Ga", 0.6731, 0.6328, 0.6498], ["Ga", 0.1853, 0.1734, 0.6469], ["O", 0.507, 0.5307, 0.9625], ["O", 0.8376, 0.6947, 0.6278], ["O", 0.3263, 0.8443, 0.6642], ["Ga", 0.5021, 0.857, 0.6514], ["O", 0.8664, 0.4214, 0.7643], ["Ga", 0.0107, 0.0142, 0.6948], ["O", 0.5225, 0.7, 0.9154], ["Ga", 0.6878, 0.1599, 0.9002], ["Ga", 0.3944, 0.6379, 0.7673], ["Ga", 0.8278, 0.2285, 0.7734], ["Ga", 0.6697, 0.6047, 0.7924], ["Ga", 0.3793, 0.3838, 0.8363], ["O", 0.016, 0.6829, 0.6692], ["O", 0.9014, 0.0761, 0.7179], ["O", 0.3125, 0.136, 0.626], ["O", 0.5001, 0.0033, 0.9619], ["Sn", 0.6719, 0.8931, 0.8015], ["O", 0.3283, 0.1891, 0.816], ["O", 0.7188, 0.3112, 0.6239], ["O", 0.5035, 0.131, 0.9112], ["O", 0.3107, 0.6539, 0.625], ["O", 0.5304, 0.2622, 0.766], ["Sn", 0.3296, 0.5005, 0.6492], ["O", 0.7148, 0.0258, 0.7693], ["O", 0.7324, 0.2079, 0.735], ["Ga", 0.0032, 0.3194, 0.9427], ["O", 0.0747, 0.0241, 0.7835], ["O", 0.6433, 0.5014, 0.9132], ["Sn", 0.497, 0.842, 0.9357], ["O", 0.7779, 0.5377, 0.8075], ["O", 0.8498, 0.0306, 0.8244], ["O", 0.8197, 0.1329, 0.6275], ["O", 0.0172, 0.9929, 0.9613], ["O", 0.8759, 0.8737, 0.6718], ["O", 0.6805, 0.8138, 0.7274], ["O", 0.5161, 0.9981, 0.6263], ["O", 0.3173, 0.8182, 0.9145], ["Ga", 0.1914, 0.5247, 0.7289], ["O", 0.3846, 0.5949, 0.7286], ["Sn", 0.6961, 0.3757, 0.7399], ["Ga", 0.9332, 0.5688, 0.7906], ["O", 0.0295, 0.1645, 0.6688], ["O", 0.1275, 0.0801, 0.7254], ["Ga", 0.7907, 0.4697, 0.9288], ["O", 0.0234, 0.2946, 0.8605], ["O", 0.1287, 0.4673, 0.917], ["O", 0.666, 0.8305, 0.63], ["O", 0.0709, 0.9549, 0.8431], ["O", 0.6955, 0.1271, 0.8627], ["O", 0.2115, 0.3468, 0.8143], ["Ga", 0.0975, 0.9245, 0.7532], ["Ga", 0.8296, 0.9897, 0.6472], ["Ga", 0.834, 0.0034, 0.936], ["O", 0.5494, 0.6909, 0.7866], ["O", 0.9729, 0.8096, 0.7226], ["O", 0.4963, 0.887, 0.7162], ["O", 0.6818, 0.5594, 0.7536], ["O", 0.0117, 0.4787, 0.9622], ["O", 0.3466, 0.1665, 0.9617], ["Ga", 0.4753, 0.4095, 0.8916], ["O", 0.8452, 0.3176, 0.6712], ["O", 0.6807, 0.4678, 0.6602], ["Ga", 0.2177, 0.7658, 0.794], ["Ga", 0.3209, 0.9802, 0.9005], ["Ga", 0.168, 0.6758, 0.6476], ["O", 0.1974, 0.3291, 0.6251], ["O", 0.3124, 0.9268, 0.812], ["O", 0.1743, 0.6835, 0.7215]]}, "structure_after_r2scan": {"lattice_angstrom": [[9.567, 5.524, 0.0], [-9.567, 5.524, 0.0], [0.0, 0.0, 47.683]], "sites_fractional": [["Ga", 0.9975, 0.5034, 0.5891], ["Ga", 0.165, 0.8354, 0.5873], ["Ga", 0.9987, 0.0013, 0.5873], ["Ga", 0.1668, 0.3338, 0.5874], ["Ga", 0.3287, 0.6665, 0.5871], ["Ga", 0.3315, 0.1645, 0.5882], ["Ga", 0.4989, 0.5033, 0.5887], ["Ga", 0.6668, 0.8313, 0.5904], ["Ga", 0.5021, 0.9989, 0.5882], ["Ga", 0.6684, 0.3304, 0.588], ["Ga", 0.8342, 0.6705, 0.5887], ["Ga", 0.8304, 0.1642, 0.5893], ["N", 0.1634, 0.6678, 0.5743], ["N", 0.3354, 1.0, 0.5749], ["N", 0.1664, 0.1671, 0.5744], ["N", 0.3329, 0.5012, 0.5745], ["N", 0.5007, 0.8311, 0.5757], ["N", 0.5002, 0.3347, 0.5766], ["N", 0.6665, 0.6671, 0.5753], ["N", 0.8302, 0.9981, 0.575], ["N", 0.6661, 0.164, 0.5741], ["N", 0.8314, 0.5025, 0.5751], ["N", 0.9988, 0.8348, 0.5744], ["N", 0.9979, 0.3346, 0.5763], ["Ga", 0.1659, 0.6666, 0.5338], ["Ga", 0.334, 1.0, 0.534], ["Ga", 0.1666, 0.1666, 0.5337], ["Ga", 0.3336, 0.5002, 0.5338], ["Ga", 0.5009, 0.8333, 0.5344], ["Ga", 0.5003, 0.3338, 0.5346], ["Ga", 0.667, 0.6673, 0.5344], ["Ga", 0.8324, 0.9995, 0.5343], ["Ga", 0.6668, 0.1661, 0.5338], ["Ga", 0.8333, 0.5008, 0.5342], ["Ga", 0.9995, 0.8333, 0.5338], ["Ga", 0.9992, 0.3335, 0.5346], ["N", 0.0, 0.5, 0.5205], ["N", 0.1667, 0.8333, 0.5205], ["N", 0.0, 0.0, 0.5205], ["N", 0.1667, 0.3333, 0.5205], ["N", 0.3333, 0.6667, 0.5205], ["N", 0.3333, 0.1667, 0.5205], ["N", 0.5, 0.5, 0.5205], ["N", 0.6667, 0.8333, 0.5205], ["N", 0.5, 0.0, 0.5205], ["N", 0.6667, 0.3333, 0.5205], ["N", 0.8333, 0.6667, 0.5205], ["N", 0.8333, 0.1667, 0.5205], ["Ga", 0.0, 0.5, 0.4795], ["Ga", 0.1667, 0.8333, 0.4795], ["Ga", 0.0, 0.0, 0.4795], ["Ga", 0.1667, 0.3333, 0.4795], ["Ga", 0.3333, 0.6667, 0.4795], ["Ga", 0.3333, 0.1667, 0.4795], ["Ga", 0.5, 0.5, 0.4795], ["Ga", 0.6667, 0.8333, 0.4795], ["Ga", 0.5, 0.0, 0.4795], ["Ga", 0.6667, 0.3333, 0.4795], ["Ga", 0.8333, 0.6667, 0.4795], ["Ga", 0.8333, 0.1667, 0.4795], ["N", 0.1667, 0.6667, 0.4661], ["N", 0.3333, 1.0, 0.4661], ["N", 0.1667, 0.1667, 0.4661], ["N", 0.3333, 0.5, 0.4661], ["N", 0.5, 0.8333, 0.4661], ["N", 0.5, 0.3333, 0.4661], ["N", 0.6667, 0.6667, 0.4661], ["N", 0.8333, 1.0, 0.4661], ["N", 0.6667, 0.1667, 0.4661], ["N", 0.8333, 0.5, 0.4661], ["N", 0.0, 0.8333, 0.4661], ["N", 1.0, 0.3333, 0.4661], ["Ga", 0.1667, 0.6667, 0.425], ["Ga", 0.3333, 1.0, 0.425], ["Ga", 0.1667, 0.1667, 0.425], ["Ga", 0.3333, 0.5, 0.425], ["Ga", 0.5, 0.8333, 0.425], ["Ga", 0.5, 0.3333, 0.425], ["Ga", 0.6667, 0.6667, 0.425], ["Ga", 0.8333, 1.0, 0.425], ["Ga", 0.6667, 0.1667, 0.425], ["Ga", 0.8333, 0.5, 0.425], ["Ga", 0.0, 0.8333, 0.425], ["Ga", 1.0, 0.3333, 0.425], ["N", 0.0, 0.5, 0.4116], ["N", 0.1667, 0.8333, 0.4116], ["N", 0.0, 0.0, 0.4116], ["N", 0.1667, 0.3333, 0.4116], ["N", 0.3333, 0.6667, 0.4116], ["N", 0.3333, 0.1667, 0.4116], ["N", 0.5, 0.5, 0.4116], ["N", 0.6667, 0.8333, 0.4116], ["N", 0.5, 0.0, 0.4116], ["N", 0.6667, 0.3333, 0.4116], ["N", 0.8333, 0.6667, 0.4116], ["N", 0.8333, 0.1667, 0.4116], ["Ga", 0.0, 0.5, 0.3705], ["Ga", 0.1667, 0.8333, 0.3705], ["Ga", 0.0, 0.0, 0.3705], ["Ga", 0.1667, 0.3333, 0.3705], ["Ga", 0.3333, 0.6667, 0.3705], ["Ga", 0.3333, 0.1667, 0.3705], ["Ga", 0.5, 0.5, 0.3705], ["Ga", 0.6667, 0.8333, 0.3705], ["Ga", 0.5, 0.0, 0.3705], ["Ga", 0.6667, 0.3333, 0.3705], ["Ga", 0.8333, 0.6667, 0.3705], ["Ga", 0.8333, 0.1667, 0.3705], ["N", 0.1667, 0.6667, 0.3571], ["N", 0.3333, 1.0, 0.3571], ["N", 0.1667, 0.1667, 0.3571], ["N", 0.3333, 0.5, 0.3571], ["N", 0.5, 0.8333, 0.3571], ["N", 0.5, 0.3333, 0.3571], ["N", 0.6667, 0.6667, 0.3571], ["N", 0.8333, 1.0, 0.3571], ["N", 0.6667, 0.1667, 0.3571], ["N", 0.8333, 0.5, 0.3571], ["N", 0.0, 0.8333, 0.3571], ["N", 1.0, 0.3333, 0.3571], ["H", 0.3333, 1.0, 0.3357], ["H", 0.1667, 0.1667, 0.3357], ["H", 0.3333, 0.5, 0.3357], ["H", 0.5, 0.8333, 0.3357], ["H", 0.6667, 0.6667, 0.3357], ["H", 0.6667, 0.1667, 0.3357], ["H", 0.8333, 0.5, 0.3357], ["H", 0.0, 0.8333, 0.3357], ["H", 1.0, 0.3333, 0.3357], ["Ga", 0.0027, 0.4982, 0.001], ["Ga", 0.1632, 0.8294, 0.9993], ["Ga", 0.0033, 0.9998, 0.0005], ["Ga", 0.1699, 0.3319, 0.0006], ["Ga", 0.3329, 0.6667, 0.9992], ["Ga", 0.336, 0.1678, 0.0013], ["Ga", 0.5025, 0.5041, 0.9991], ["Ga", 0.6676, 0.8345, 0.0007], ["Ga", 0.5, 0.9979, 0.0008], ["Ga", 0.671, 0.3388, 0.9993], ["Ga", 0.8322, 0.6678, 0.9995], ["Ga", 0.8361, 0.1647, 0.9992], ["N", 0.1675, 0.6663, 0.0137], ["N", 0.3317, 0.9972, 0.0131], ["N", 0.1694, 0.1656, 0.014], ["N", 0.3335, 0.5014, 0.0131], ["N", 0.4998, 0.8323, 0.0135], ["N", 0.503, 0.3359, 0.0132], ["N", 0.6689, 0.6696, 0.014], ["N", 0.8361, 1.0, 0.0134], ["N", 0.6694, 0.1685, 0.0124], ["N", 0.8364, 0.5023, 0.0127], ["N", 0.9995, 0.8322, 0.0136], ["N", 0.001, 0.3306, 0.0137], ["Ga", 0.1672, 0.6669, 0.0543], ["Ga", 0.3326, 0.9991, 0.0543], ["Ga", 0.1669, 0.1665, 0.0547], ["Ga", 0.3336, 0.5006, 0.054], ["Ga", 0.4997, 0.8327, 0.0544], ["Ga", 0.5008, 0.3344, 0.0542], ["Ga", 0.667, 0.667, 0.0544], ["Ga", 0.8338, 0.0001, 0.0543], ["Ga", 0.6675, 0.1674, 0.0539], ["Ga", 0.8336, 0.5006, 0.0541], ["Ga", 0.9997, 0.8329, 0.0543], ["Ga", 0.0, 0.3327, 0.0544], ["N", 0.0, 0.5, 0.0679], ["N", 0.1667, 0.8333, 0.0679], ["N", 0.0, 0.0, 0.0679], ["N", 0.1667, 0.3333, 0.0679], ["N", 0.3333, 0.6667, 0.0679], ["N", 0.3333, 0.1667, 0.0679], ["N", 0.5, 0.5, 0.0679], ["N", 0.6667, 0.8333, 0.0679], ["N", 0.5, 0.0, 0.0679], ["N", 0.6667, 0.3333, 0.0679], ["N", 0.8333, 0.6667, 0.0679], ["N", 0.8333, 0.1667, 0.0679], ["Ga", 0.0, 0.5, 0.1089], ["Ga", 0.1667, 0.8333, 0.1089], ["Ga", 0.0, 0.0, 0.1089], ["Ga", 0.1667, 0.3333, 0.1089], ["Ga", 0.3333, 0.6667, 0.1089], ["Ga", 0.3333, 0.1667, 0.1089], ["Ga", 0.5, 0.5, 0.1089], ["Ga", 0.6667, 0.8333, 0.1089], ["Ga", 0.5, 0.0, 0.1089], ["Ga", 0.6667, 0.3333, 0.1089], ["Ga", 0.8333, 0.6667, 0.1089], ["Ga", 0.8333, 0.1667, 0.1089], ["N", 0.1667, 0.6667, 0.1224], ["N", 0.3333, 1.0, 0.1224], ["N", 0.1667, 0.1667, 0.1224], ["N", 0.3333, 0.5, 0.1224], ["N", 0.5, 0.8333, 0.1224], ["N", 0.5, 0.3333, 0.1224], ["N", 0.6667, 0.6667, 0.1224], ["N", 0.8333, 1.0, 0.1224], ["N", 0.6667, 0.1667, 0.1224], ["N", 0.8333, 0.5, 0.1224], ["N", 0.0, 0.8333, 0.1224], ["N", 1.0, 0.3333, 0.1224], ["Ga", 0.1667, 0.6667, 0.1634], ["Ga", 0.3333, 1.0, 0.1634], ["Ga", 0.1667, 0.1667, 0.1634], ["Ga", 0.3333, 0.5, 0.1634], ["Ga", 0.5, 0.8333, 0.1634], ["Ga", 0.5, 0.3333, 0.1634], ["Ga", 0.6667, 0.6667, 0.1634], ["Ga", 0.8333, 1.0, 0.1634], ["Ga", 0.6667, 0.1667, 0.1634], ["Ga", 0.8333, 0.5, 0.1634], ["Ga", 0.0, 0.8333, 0.1634], ["Ga", 1.0, 0.3333, 0.1634], ["N", 0.0, 0.5, 0.1768], ["N", 0.1667, 0.8333, 0.1768], ["N", 0.0, 0.0, 0.1768], ["N", 0.1667, 0.3333, 0.1768], ["N", 0.3333, 0.6667, 0.1768], ["N", 0.3333, 0.1667, 0.1768], ["N", 0.5, 0.5, 0.1768], ["N", 0.6667, 0.8333, 0.1768], ["N", 0.5, 0.0, 0.1768], ["N", 0.6667, 0.3333, 0.1768], ["N", 0.8333, 0.6667, 0.1768], ["N", 0.8333, 0.1667, 0.1768], ["Ga", 0.0, 0.5, 0.2179], ["Ga", 0.1667, 0.8333, 0.2179], ["Ga", 0.0, 0.0, 0.2179], ["Ga", 0.1667, 0.3333, 0.2179], ["Ga", 0.3333, 0.6667, 0.2179], ["Ga", 0.3333, 0.1667, 0.2179], ["Ga", 0.5, 0.5, 0.2179], ["Ga", 0.6667, 0.8333, 0.2179], ["Ga", 0.5, 0.0, 0.2179], ["Ga", 0.6667, 0.3333, 0.2179], ["Ga", 0.8333, 0.6667, 0.2179], ["Ga", 0.8333, 0.1667, 0.2179], ["N", 0.1667, 0.6667, 0.2313], ["N", 0.3333, 1.0, 0.2313], ["N", 0.1667, 0.1667, 0.2313], ["N", 0.3333, 0.5, 0.2313], ["N", 0.5, 0.8333, 0.2313], ["N", 0.5, 0.3333, 0.2313], ["N", 0.6667, 0.6667, 0.2313], ["N", 0.8333, 1.0, 0.2313], ["N", 0.6667, 0.1667, 0.2313], ["N", 0.8333, 0.5, 0.2313], ["N", 0.0, 0.8333, 0.2313], ["N", 1.0, 0.3333, 0.2313], ["H", 0.3333, 1.0, 0.2527], ["H", 0.1667, 0.1667, 0.2527], ["H", 0.3333, 0.5, 0.2527], ["H", 0.5, 0.8333, 0.2527], ["H", 0.6667, 0.6667, 0.2527], ["H", 0.6667, 0.1667, 0.2527], ["H", 0.8333, 0.5, 0.2527], ["H", 0.0, 0.8333, 0.2527], ["H", 1.0, 0.3333, 0.2527], ["Sn", 0.6538, 0.6724, 0.9375], ["Ga", 0.5144, 0.7252, 0.706], ["O", 0.1625, 0.9828, 0.917], ["Sn", 0.7602, 0.6999, 0.7195], ["O", 0.3455, 0.3451, 0.6692], ["O", 0.5992, 0.1995, 0.8167], ["Ga", 0.0697, 0.2186, 0.7382], ["Ga", 0.3366, 0.8759, 0.7362], ["O", 0.7785, 0.8037, 0.8021], ["O", 0.3267, 0.6994, 0.9608], ["O", 0.0213, 0.1811, 0.9173], ["O", 0.6692, 0.0061, 0.6724], ["O", 0.1576, 0.0148, 0.6692], ["Sn", 0.1614, 0.3514, 0.8893], ["Ga", 0.23, 0.0245, 0.8368], ["O", 0.819, 0.6714, 0.9606], ["Ga", 0.8312, 0.4654, 0.6488], ["Sn", 0.1468, 0.6516, 0.9368], ["O", 0.664, 0.3393, 0.9598], ["O", 0.3499, 0.8038, 0.7704], ["O", 0.5031, 0.1646, 0.6669], ["Ga", 0.9863, 0.819, 0.9385], ["Ga", 0.677, 0.1647, 0.6495], ["O", 0.1531, 0.8386, 0.6261], ["O", 0.1223, 0.7943, 0.9614], ["O", 0.2915, 0.0126, 0.7447], ["O", 0.3006, 0.2946, 0.9084], ["O", 0.6758, 0.009, 0.9173], ["O", 0.8644, 0.1617, 0.9606], ["O", 0.5187, 0.8931, 0.8274], ["O", 0.5198, 0.3192, 0.7161], ["O", 0.0902, 0.6086, 0.8098], ["O", 0.5019, 0.544, 0.6274], ["O", 0.9959, 0.0035, 0.6262], ["Ga", 0.5096, 0.1735, 0.9486], ["O", 0.3548, 0.0217, 0.8636], ["Ga", 0.5095, 0.3325, 0.6764], ["O", 0.159, 0.5094, 0.6692], ["O", 0.1885, 0.5228, 0.7674], ["O", 0.2728, 0.2837, 0.7583], ["Ga", 0.1795, 0.2285, 0.7924], ["O", 0.6223, 0.6424, 0.6885], ["Ga", 0.0138, 0.6886, 0.7076], ["O", 0.9967, 0.5382, 0.6273], ["Sn", 0.6996, 0.0272, 0.7261], ["O", 0.5016, 0.4569, 0.8058], ["O", 0.8983, 0.3162, 0.8108], ["Sn", 0.18, 0.1556, 0.9385], ["Ga", 0.3911, 0.222, 0.7462], ["O", 0.8398, 0.8497, 0.9223], ["O", 0.8274, 0.55, 0.7128], ["O", 0.0766, 0.363, 0.7157], ["O", 0.4451, 0.6995, 0.6704], ["O", 0.6655, 0.8542, 0.9616], ["Ga", 0.9448, 0.945, 0.8167], ["O", 0.0563, 0.7746, 0.7756], ["O", 0.0119, 0.2487, 0.772], ["Ga", 0.5021, 0.0439, 0.8374], ["Ga", 0.5935, 0.3535, 0.8103], ["Ga", 0.0083, 0.3302, 0.6782], ["O", 0.8105, 0.3315, 0.9135], ["O", 0.5079, 0.3634, 0.856], ["Ga", 0.8558, 0.198, 0.8427], ["O", 0.1623, 0.3066, 0.9623], ["O", 0.3451, 0.4645, 0.869], ["Ga", 0.0906, 0.4378, 0.8015], ["Ga", 0.005, 0.8488, 0.6471], ["O", 0.9656, 0.6407, 0.9206], ["Ga", 0.3274, 0.0198, 0.6526], ["Ga", 0.6699, 0.6468, 0.6488], ["Ga", 0.1858, 0.1842, 0.6475], ["O", 0.5088, 0.5325, 0.9623], ["O", 0.838, 0.6943, 0.6281], ["O", 0.3176, 0.8545, 0.6658], ["Ga", 0.4908, 0.8716, 0.6554], ["O", 0.8753, 0.4414, 0.7647], ["Ga", 0.0084, 0.0258, 0.6949], ["O", 0.5206, 0.7049, 0.9151], ["Ga", 0.6812, 0.1631, 0.8996], ["Ga", 0.3769, 0.6483, 0.7685], ["Ga", 0.8344, 0.2419, 0.7739], ["Ga", 0.6538, 0.6175, 0.7908], ["Ga", 0.3714, 0.3886, 0.8354], ["O", 0.0149, 0.6949, 0.6696], ["O", 0.8961, 0.0882, 0.7177], ["O", 0.3096, 0.143, 0.6265], ["O", 0.499, 0.0068, 0.9617], ["Sn", 0.6617, 0.9029, 0.8028], ["O", 0.2696, 0.1977, 0.8232], ["O", 0.7109, 0.316, 0.6245], ["O", 0.4982, 0.1333, 0.9112], ["O", 0.3014, 0.6566, 0.6255], ["O", 0.5501, 0.2925, 0.7689], ["Sn", 0.326, 0.5093, 0.6496], ["O", 0.7135, 0.038, 0.7705], ["O", 0.7393, 0.2234, 0.7364], ["Ga", 0.0146, 0.3244, 0.9439], ["O", 0.0601, 0.0305, 0.7846], ["O", 0.6426, 0.5085, 0.9124], ["Sn", 0.4942, 0.8457, 0.9357], ["O", 0.7618, 0.5362, 0.8062], ["O", 0.8428, 0.0389, 0.8246], ["O", 0.8149, 0.134, 0.6276], ["O", 0.0201, 0.9961, 0.9614], ["O", 0.8751, 0.8808, 0.6729], ["O", 0.6765, 0.8246, 0.7279], ["O", 0.5146, 0.0024, 0.6272], ["O", 0.314, 0.8206, 0.9142], ["Ga", 0.183, 0.5387, 0.7284], ["O", 0.3761, 0.6076, 0.7298], ["Sn", 0.7027, 0.3921, 0.7403], ["Ga", 0.931, 0.5881, 0.7904], ["O", 0.0291, 0.1746, 0.6693], ["O", 0.1201, 0.0895, 0.7259], ["Ga", 0.7872, 0.4729, 0.927], ["O", 0.0234, 0.2938, 0.8601], ["O", 0.1296, 0.4707, 0.9168], ["O", 0.6771, 0.8258, 0.6302], ["O", 0.0454, 0.9231, 0.843], ["O", 0.6892, 0.1344, 0.8622], ["O", 0.2207, 0.3924, 0.8126], ["Ga", 0.0954, 0.9443, 0.754], ["Ga", 0.8259, 0.9914, 0.6469], ["Ga", 0.8291, 0.0068, 0.9359], ["O", 0.5372, 0.7047, 0.7861], ["O", 0.972, 0.8223, 0.7234], ["O", 0.4932, 0.9018, 0.7177], ["O", 0.689, 0.5816, 0.7536], ["O", 0.0172, 0.4811, 0.9625], ["O", 0.3466, 0.1696, 0.9617], ["Ga", 0.4772, 0.4149, 0.8899], ["O", 0.8406, 0.3244, 0.6711], ["O", 0.6758, 0.4784, 0.6609], ["Ga", 0.2141, 0.7908, 0.7958], ["Ga", 0.3159, 0.9824, 0.901], ["Ga", 0.1616, 0.6827, 0.6476], ["O", 0.1946, 0.3364, 0.6257], ["O", 0.3107, 0.9571, 0.8124], ["O", 0.174, 0.7027, 0.722]]}, "definitions": "The barrier for holes is the channel's valence edge less the insulator's, and that for electrons is the insulator's conduction edge less the channel's. By our own rule, the glass's valence edge passes over one filled level for every 20 anions, which in oxides usually puts it 0.2 to 0.7 eV under the highest, and with nitrogen can put it further. Its conduction edge passes over up to as many empty levels that are spread over fewer than ten atoms.", "run_times": ["r²SCAN and HSE06 on the channel's crystal (4 atoms): 11 s on 16 vCPUs (Intel Xeon).", "melt, quench and vibrations of the glass with PET-MAD, 6 runs (117 atoms): 2,495 to 3,438 s each on 4 vCPUs (AMD EPYC).", "r²SCAN relaxation of the glass in the DFT code, 6 runs (117 atoms): 201 to 480 s each on 16 vCPUs (AMD EPYC, Intel Xeon).", "levels of the glass in the DFT code, once with HSE06 and twice with dielectric-dependent PBE0, 6 runs (117 atoms): 393 to 730 s each on 16 vCPUs (AMD EPYC, Intel Xeon).", "melt and quench of the insulator on the channel with PET-MAD, 10 runs (307 atoms): 1,195 to 2,405 s each on 16 vCPUs (AMD EPYC, Intel Xeon).", "r²SCAN relaxation of the stack in the DFT code, 10 runs (397 atoms): 407 to 782 s each on 16 vCPUs (AMD EPYC, Intel Xeon)."]}